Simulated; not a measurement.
{"series": "Sn on Li's site in different crystals", "what_changes": "the host, in order of its band gap", "about": "These values are gathered from the members' own records, and the series may have further members that aren't given here. A pair of members is compared in the methods that have both. The methods disagree on it if two put it in opposite orders, each by more than any stated margin, and it's otherwise too close to tell if one is within that margin. Signs are counted likewise. A percentage is null where the mean size is within the margin. Agreement between methods doesn't show that they're right.", "quantities": [{"quantity": "formation energy from the elements at 0 K, with the Fermi level in mid-gap, in eV", "methods_and_checks": ["The guest comes from its element at 0 K, and any atom that it replaces returns to its own, so no compound limits their chemical potentials. The Fermi level is in the middle of HSE06's gap, and each method has its own lowest charge there. The elements have r²SCAN's structures and magnetic orders in each method, but for weak moments and moves worth under 0.05 eV, and any change that r²SCAN found in a larger supercell is added in each. Unless it's noted otherwise, the r²SCAN and rev-vdW-DF2 values are VASP's, shifted by our DFT code's difference from it on single points in r²SCAN. The HSE06 value comes from the same code and supercells as its levels, with no dispersion forces. The rev-vdW-DF2 value comes from single points in VASP on r²SCAN's structures and spins, at each charge within 0.5 eV of the lowest in r²SCAN. HSE06's and rev-vdW-DF2's formation energies haven't been checked against measurements."], "members": [{"member": "LiNbO3 (R3c)", "r²SCAN": 0.07, "HSE06": 0.19, "rev-vdW-DF2": 0.46}, {"member": "LiTaO3 (R3c)", "r²SCAN": 1.09, "HSE06": 1.1, "rev-vdW-DF2": 1.38}], "agreement": {"margin": 0.1, "all methods": {"on_each_member's_sign": {"agree": 1, "disagree": 0, "too_close_to_tell": 1}, "on_each_pair's_order": {"agree": 1, "disagree": 0}}, "HSE06 against r²SCAN": {"on_each_member's_sign": {"agree": 1, "disagree": 0, "too_close_to_tell": 1}, "on_each_pair's_order": {"agree": 1, "disagree": 0}, "mean_difference": 0.065, "mean_absolute_difference_as_percent_of_the_mean_size": 11.2, "mean_absolute_difference_in_changes_between_members_as_percent_of_their_mean_size": 10.8}, "rev-vdW-DF2 against r²SCAN": {"on_each_member's_sign": {"agree": 1, "disagree": 0, "too_close_to_tell": 1}, "on_each_pair's_order": {"agree": 1, "disagree": 0}, "mean_difference": 0.34, "mean_absolute_difference_as_percent_of_the_mean_size": 58.6, "mean_absolute_difference_in_changes_between_members_as_percent_of_their_mean_size": 9.8}}}]}